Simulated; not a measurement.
{"formula": "Mg4N2S", "space_group": "Cmcm", "property": "spin–orbit splittings at the band edges", "method": {"name": "r²SCAN with spin–orbit coupling", "program": "dft", "known_error": "In our tests on 11 semiconductors with no atom heavier than tellurium, r²SCAN's split-off energies were typically 5% under the measured ones (in Carrier and Wei, arXiv:cond-mat/0403409), while its gaps are usually too narrow, and its spin splittings have had only one test against measurement (Sakano et al., arXiv:1205.3005)."}, "notes": ["The bands, and so the gap, were made self-consistent with spin–orbit coupling, with no atom moved.", "The crystal has an inversion, which with time reversal keeps every level twofold, so no band's spins are split.", "Coordinates of k are in the reciprocal axes of the conventional cell.", "The remaining notes are on the crystal's structure and ground state.", "The gap in r²SCAN is typically 20 to 30% too narrow, by our tests."], "structure": {"cell": {"a": 3.268, "b": 10.773, "c": 10.532}, "sites": [["Mg", "4a", 0, 0, 0], ["Mg", "4c", 0, 0.4393, 0.25], ["Mg", "8f", 0, 0.2591, 0.5992], ["N", "8f", 0, 0.3661, 0.0694], ["S", "4c", 0, 0.1123, 0.25]], "relaxed_in": "r²SCAN", "starting_structure": "a calculated one from the Alexandria database"}, "values": {"r²SCAN_gap_without_the_coupling_eV": 2.0, "r²SCAN_gap_with_the_coupling_eV": 2.0, "valence_top_at": "zone-boundary point k = (0, 1, 0)", "conduction_bottom_at": "Γ", "valence_spin_splitting_meV": 0, "valence_spin_splitting_coefficient_α_eV_Å": 0, "conduction_spin_splitting_meV": 0, "conduction_spin_splitting_coefficient_α_eV_Å": 0}, "ground_state": {"method": "r²SCAN", "program": "dft", "energy_above_hull_meV_per_atom": 103, "magnetic_order": "none"}, "notes_on_the_results": {"notes": ["Without the coupling, neither edge is a threefold level that lies clear of the other bands, so no split-off energy is given."]}, "run_times": {"this_property": ["r²SCAN+SOC single point with band energies (14 atoms, 80 k-points, with a search for the band edges over many further k-points): 12 s on 16 vCPUs (AMD EPYC)."]}}